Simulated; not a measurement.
{"formula": "Sr2Sn3Bi3", "space_group": "P-62m", "property": "relaxed structure and formation energy", "method": {"name": "r²SCAN+rVV10", "program": "dft"}, "notes": ["A learned potential took the relaxation's first steps, and DFT finished it. No distortion of lower symmetry was looked for, except any that an order of spins or orbitals brings, so the crystal may be unstable against one.", "The values with spin–orbit coupling rest on a further run, with no atom moved. All the others leave it out.", "The hull is built from a list of measured and predicted phases of these elements, in the same method. Most of those were relaxed by a learned potential and then loosely by DFT, which in a few left the potential's cell as it was.", "Without spin–orbit coupling, which lowers free atoms of Tl, Pb, Bi and Po, the cohesive energy is too high.", "The states at the Fermi level are averaged over about 0.1 eV.", "The formation energy is relative to fcc Sr (ferromagnetic in r²SCAN+rVV10, unlike the real metal; the moments lower that metal by about 8 meV per Sr atom), grey Sn and rhombohedral Bi.", "Our list of phases has no other structure of this formula, so none was compared."], "structure": {"cell": {"a": 8.362, "c": 4.294}, "sites": [["Sr", "2c", "1/3", "2/3", 0], ["Sn", "3f", 0.2093, 0, 0], ["Bi", "3g", 0.6671, 0, 0.5]], "relaxed_in": "r²SCAN+rVV10", "before_relaxation": {"source": "a calculated one from the Alexandria database", "space_group": "P-62m", "cell": {"a": 8.46, "c": 4.342}, "sites": [["Sr", "2c", "1/3", "2/3", 0], ["Sn", "3f", 0.2097, 0, 0], ["Bi", "3g", 0.6654, 0, 0.5]]}}, "values": {"formation_energy_eV_per_atom": -0.428, "energy_above_hull_meV_per_atom": 107, "cohesive_energy_eV_per_atom": 3.17, "band_gap_eV": 0.0, "states_at_fermi_level_per_eV_per_atom": 0.37, "unenhanced_sommerfeld_coefficient_mJ_per_K2_per_mol_of_atoms": 0.88, "density_g_per_cm3": 7.4, "volume_Å3_per_atom": 32.5, "magnetic_order": "none", "formation_energy_with_spin_orbit_eV_per_atom": -0.428, "band_gap_with_spin_orbit_eV": 0.0, "states_at_fermi_level_with_spin_orbit_per_eV_per_atom": 0.47, "dimensions_of_bonding": 3, "is_polar": false, "nearest_neighbours_Å": {"Sn–Sn": 3.03, "Sn–Bi": 3.25, "Sr–Sn": 3.43}, "neighbours": {"Sr": "3 Sn at 3.43 Å and 6 Bi at 3.52 Å", "Sn": "2 Sn at 3.03 Å, 4 Bi at 3.25 Å and 2 Sr at 3.43 Å", "Bi": "4 Sn at 3.25 Å and 4 Sr at 3.52 Å"}, "lowest_mixture_of_other_formulas": [{"formula": "Sr2Bi3", "space_group": "Pnna", "share_of_atoms": 0.625, "formation_energy_eV_per_atom": -0.855, "structure_is_from": "the Materials Project"}, {"formula": "Sn", "share_of_atoms": 0.375}], "energy_above_that_mixture_meV_per_atom": 107}, "notes_on_the_results": {"notes": ["No lower state came from starting with parallel or opposed spins."], "on_the_method": {"known_error": "On compounds with a large volume per atom in our tests, it missed measured formation enthalpies by 0.06 eV per atom and volumes by 1.7% on average. Its competing phases and elements may have used any of our builds. Put on one zero, their energies agreed within 0.13 meV per atom in nine of ten, but about one magnetic run in fifty ended in another state."}}, "run_times": {"relaxation_and_ground_state": ["The learned potential PET-MAD, first guess at the structure, which DFT may not use (8 atoms): 10 s on 4 vCPUs (AMD EPYC).", "r²SCAN+rVV10 single point, 7 runs (8 atoms): from 7 s (200 k-points, light settings) to 29 s (432 k-points) on 4 vCPUs, summing to 2.2 min.", "r²SCAN+rVV10 single point, 5 runs (spin-polarised, light settings): from 8 s (8 atoms, 200 k-points) to 22 s (16 atoms, 180 k-points) on 16 vCPUs (AMD EPYC), summing to 69 s.", "r²SCAN+rVV10 relaxation (8 atoms, 225 k-points, 6 steps): 12 s on 16 vCPUs (AMD EPYC).", "r²SCAN+rVV10 single point with band energies (8 atoms, 225 k-points, bands at 98 k-points): 12 s on 16 vCPUs (AMD EPYC).", "r²SCAN+rVV10 single point with density of states (8 atoms, 112 k-points, 896-point k-mesh for the density of states): 9 s on 16 vCPUs (AMD EPYC).", "r²SCAN+rVV10+SOC single point with density of states (8 atoms, 112 k-points, 896-point k-mesh for the density of states): 23 s on 16 vCPUs (AMD EPYC).", "Together these used 43 vCPU-minutes."]}}